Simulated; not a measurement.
{"stack_from_the_bottom_up": "WSi2(110) | 4 atomic planes of Ru(0001) | WSi2(110)", "subject": "The electrical resistance and the adhesion of a thin crystalline layer between two conductors, as at the floor of a via in a chip's wiring.", "series": ["Conductors on both sides of 4 atomic planes of Ru(0001) (what changes is the conductor, and with it the match of the lattices)", "Liners between two crystals of WSi2(110) (what changes is the liner, which is one sheet, a film of about 1 nm, or a few such films)"], "method": {"structure": "Plane-wave PAW r²SCAN in our DFT code, at 0 K, with a smooth cutoff centred on 450 eV and no spin–orbit coupling. The slab has 42 atoms and 18 Å², with vacuum beyond it and a dipole correction. Its crystals share one plane lattice, at which each bulk was relaxed along the normal. Each lead's outer planes keep that bulk's spacing, and the upper ones move as one block. The rest was relaxed with 44 k-points in the plane and 0.2 eV of Gaussian smearing, without spin.", "search": "The learned potentials PET-MAD-XS and PET-MAD proposed forms, in 855 relaxations and short anneals. Those varied each crystal's translation and twin, and the number of each lead's atoms at its face (by whole formula units), which come from or go to its bulk. The first, independent searches ended 0.01 and 0.11 J/m² over PET-MAD's lowest, and others went on from their forms, so a lower one may well exist. r²SCAN relaxed 4 forms, and the lowest that kept both leads' crystals whole is given. The faces, their terminations and orientation, and the repeat were chosen, and not searched. The interfaces were kept sharp, so mixing and reaction weren't tried.", "resistance": "Landauer transmission at zero bias between two semi-infinite perfect crystals, from plane-wave PAW DFT in our DFT code, in r²SCAN, PBEsol, LAK (the meta-GGA of Lebeda, Aschebrock and Kümmel) and PBEsol+SOC (with spin–orbit coupling), all on one structure. The junction's potential comes from a slab of 72 atoms, with about 15 Å or more of each crystal, k-points that span 38 Å or more, a Gaussian smearing of 0.1 eV and no search for lower electronic states. Each crystal's potential comes from a bulk run of its own. The plane waves fade out smoothly around 450 eV in r²SCAN, 360 eV in PBEsol, 570 eV in LAK and 360 eV in PBEsol+SOC. The conductance per area, G, is averaged over the electrons' energies at 300 K, with the atoms at rest, and is summed over 290 inequivalent k-points in r²SCAN, on a fixed mesh of 24×24. With G₁ and G₂ the perfect crystals' ballistic conductances, the specific resistance is 1/G − (1/G₁ + 1/G₂)/2, a formula that takes the arriving electrons' directions to be randomised. 1 fΩ m² is 10⁻¹⁵ Ω m².", "adhesion": "The work of adhesion parts two materials. A bare lead is left with a perfect, pure face, for which any atoms come from or go to its bulk, and a film stays on its other side. The stack has the same layers from both ends, so only its upper side was parted. Each half keeps the stack's plane lattice, and was shaken and relaxed by r²SCAN, with no search for reconstructions. The energies are single points with 94 k-points and 0.15 eV of smearing, extrapolated to none, each with a search for lower electronic states, which tries other magnetic orders in r²SCAN only. PBEsol and RPBE use r²SCAN's structures, scaled evenly to their own mean volume of the two leads."}, "checks_and_errors": {"resistance": "This method missed its lab check. On sharp joins of 27 pairs of elemental metals, the main method differed from the resistances measured in cold, mostly sputtered multilayers by a factor of 1.8 on average, with 16 too high, and several off by over threefold. A magnet counted by a quarter of the sum of its two spins' resistances. Without the 4 pairs that mix most in those samples the mean factor was 1.6. Where two pairs' measurements differ by over 75%, it ordered them rightly 83% of the time. Through a layer of h-BN it was many orders of magnitude under the one measurement, whose transferred sheet may not have been in clean contact. We found no usable measurement for a conducting liner, a residue or a compound's join. As a second code, SIESTA with TBtrans repeated 88 of our smaller junctions in PBEsol, on the same structures and by the same formula. Of those, 53 had a liner or residue, and 81 were drawn at random. It gave no result on 2 more. It hadn't finished 2 more. Our DFT code's whole resistance differed from SIESTA's by a median 1.9%, and by at most 17%.", "adhesion": "Works of adhesion missed our lab check, on 12 similar pairs, nearly all with Cu. Clean cells at 0 K differed from the measurements, most of which were made hot, by 99% of their size on average (10 too high).", "our_tests_of_these_stacks": "In 12 stacks, longer leads with refined k-points moved the resistance by under 4%, but by 9% through graphene. In eight, denser k-points moved the work by under 1%. Relaxing 4 Å more of each lead moved the work by up to 3%, and the resistance by up to 4% in six joins and by 5, 9 and 21% through three crystalline films. In 11 such stacks drawn at random, a search of twice the effort from another seed found a form over 0.01 J/m² lower once, by 0.08 J/m². The match matters more: Mo(001) | TiN(001) | Mo(001) had about three times the resistance and twice the adhesion with Mo[100] along TiN[110], atom for atom, as with their cube axes aligned, at 8:9 cells. ", "limits": "The film has no vacancies or grain boundaries, and its atoms are at rest, so it lacks a real film's own resistivity, and its resistance needn't rise with its thickness. A real liner is often amorphous, off its formula or oxidised. A small repeat has no widely spaced misfit dislocations, and fixes the crystals' orientation and strain."}, "layers_in_r²SCAN": {"lower WSi2": {"crystal": "C11b", "surface_cells": 1, "principal_strains_in_the_plane_percent": [1.3, 1.0], "strain_along_the_normal_percent": -0.4}, "Ru": {"crystal": "hcp", "surface_cells": 3, "principal_strains_in_the_plane_percent": [-2.0, -2.5], "height_from_its_lowest_atom_to_its_highest_A": 7.1, "mean_and_largest_distance_of_an_atom_from_its_crystal's_site_A": [0.09, 0.31], "least_angle_between_its_closest_rows_and_those_of_the_crystal_below_deg": 0}, "upper WSi2": {"crystal": "C11b", "surface_cells": 1, "principal_strains_in_the_plane_percent": [1.3, 1.0], "strain_along_the_normal_percent": -0.4, "least_angle_between_its_closest_rows_and_those_of_the_crystal_below_deg": 0}, "atoms_added_to_the_lower_and_the_upper_lead's_perfect_face": [0, 0]}, "resistance": {"by_method": {"r²SCAN": {"specific_resistance_fOhm_m2": 11.7, "conductance_per_fOhm_m2": 0.05182, "perfect_crystal's_ballistic_conductance_per_fOhm_m2": 0.131, "percent_of_channels_reflected": 60.4, "change_in_the_resistance_on_every_other_k_point_percent": -0.4}, "PBEsol": {"specific_resistance_fOhm_m2": 11.0, "conductance_per_fOhm_m2": 0.05502, "perfect_crystal's_ballistic_conductance_per_fOhm_m2": 0.139, "percent_of_channels_reflected": 60.5, "change_in_the_resistance_on_every_other_k_point_percent": 0.1}, "LAK": {"specific_resistance_fOhm_m2": 11.9, "conductance_per_fOhm_m2": 0.0504, "perfect_crystal's_ballistic_conductance_per_fOhm_m2": 0.126, "percent_of_channels_reflected": 60.1, "change_in_the_resistance_on_every_other_k_point_percent": -4.4}, "PBEsol+SOC": {"specific_resistance_fOhm_m2": 13.6, "conductance_per_fOhm_m2": 0.04751, "perfect_crystal's_ballistic_conductance_per_fOhm_m2": 0.134, "percent_of_channels_reflected": 64.6, "program's_estimate_of_the_k_sum's_error_in_the_conductance_percent": 1.0}}, "range_across_methods_as_percent_of_their_mean": 21.5, "what_it_adds_to_a_via_of_10_by_10_nm_in_r²SCAN_ohm": 117}, "adhesion": {"Ru | upper WSi2": {"work_of_adhesion_J_m2": {"r²SCAN": 4.83, "PBEsol": 5.12, "RPBE": 4.16}, "work_functions_of_the_parted_faces_in_r²SCAN_eV": {"lower half": 5.06, "upper half": 4.26}}}, "the_last_work_in_two_codes_by_r²SCAN_on_the_relaxation's_k_points_J_m2": {"VASP": 4.84, "our DFT code": 4.82}, "with_copper_for_comparison": {"Cu(111) | 4 atomic planes of Ru(0001) | Cu(111)": {"specific_resistance_fOhm_m2": {"r²SCAN": 1.09, "PBEsol": 1.11, "LAK": 1.06}, "work_of_adhesion_J_m2": {"r²SCAN": 3.29, "PBEsol": 3.53, "RPBE": 2.54}}}, "bonds_and_charges_in_r²SCAN": {"lower WSi2 | Ru": {"spacing_of_the_two_first_layers_A": 2.17, "their_ranges_of_heights_A": [0.07, 0.4], "pairs_of_the_two_materials": {"Si-Ru": {"shortest_A": 2.35, "within_3.07_A": {"per_nm2": 22.0, "mean_A": 2.48}}, "W-Ru": {"shortest_A": 2.69, "within_3.48_A": {"per_nm2": 22.0, "mean_A": 2.85}}}, "atoms_at_the_interface": {"lower WSi2": {"Si": {"atoms": 2, "mean_bader_charge_e": 0.18}, "W": {"atoms": 1, "mean_bader_charge_e": 0.31}}, "Ru": {"Ru": {"atoms": 3, "mean_bader_charge_e": -0.23}}}}, "Ru | upper WSi2": {"spacing_of_the_two_first_layers_A": 2.17, "their_ranges_of_heights_A": [0.4, 0.07], "pairs_of_the_two_materials": {"Ru-Si": {"shortest_A": 2.35, "within_3.07_A": {"per_nm2": 22.0, "mean_A": 2.48}}, "Ru-W": {"shortest_A": 2.69, "within_3.48_A": {"per_nm2": 22.0, "mean_A": 2.85}}}, "atoms_at_the_interface": {"Ru": {"Ru": {"atoms": 3, "mean_bader_charge_e": -0.23}}, "upper WSi2": {"Si": {"atoms": 2, "mean_bader_charge_e": 0.18}, "W": {"atoms": 1, "mean_bader_charge_e": 0.31}}}}, "the leads' deeper relaxed planes": {"lower WSi2": {"Si": {"atoms": 4, "mean_bader_charge_e": -0.07}, "W": {"atoms": 2, "mean_bader_charge_e": 0.15}}, "upper WSi2": {"Si": {"atoms": 4, "mean_bader_charge_e": -0.07}, "W": {"atoms": 2, "mean_bader_charge_e": 0.15}}}, "net_bader_charge_e_per_nm2": {"lower WSi2": 3.7, "Ru": -7.5, "upper WSi2": 3.7}}, "notes": ["In r²SCAN, PBEsol, LAK and PBEsol+SOC: a crystal has few channels. "], "structure": {"about": "The relaxed slab. Its first 6 atoms and its next 6 are perfect crystal, which the lower and the upper lead continue.", "cell_A": [[4.571, 0.0, 0.0], [2.2673, 3.9691, 0.0], [0.0, 0.0, 43.0]], "atoms_A": [["Si", 2.291, 1.334, 8.762], ["Si", 4.544, 2.641, 8.762], ["W", -0.002, 0.003, 8.762], ["Si", 5.71, 3.318, 6.5], ["Si", 1.125, 0.657, 6.5], ["W", 3.417, 1.987, 6.5], ["W", 3.092, 0.009, 33.218], ["Si", 3.067, 2.648, 33.218], ["Si", 0.814, 1.34, 33.218], ["W", 1.94, 1.994, 35.48], ["Si", 4.219, 0.663, 35.48], ["Si", 4.233, 3.325, 35.48], ["Ru", 5.706, 1.997, 17.44], ["Ru", 3.422, 0.678, 17.838], ["Ru", 3.416, 3.302, 17.838], ["Ru", 4.201, 1.99, 19.937], ["Ru", 1.916, 0.671, 19.921], ["Ru", 1.907, 3.309, 19.911], ["Ru", 1.155, 1.992, 22.042], ["Ru", 3.449, 0.672, 22.068], ["Ru", 3.441, 3.31, 22.058], ["Ru", 4.221, 1.985, 24.539], ["Ru", 1.94, 0.68, 24.142], ["Ru", 1.934, 3.304, 24.142], ["Si", 4.196, 3.397, 26.421], ["Si", 4.265, 0.582, 26.424], ["W", 1.942, 1.991, 26.496], ["Si", 0.806, 1.338, 28.695], ["Si", 3.076, 2.648, 28.692], ["W", 3.093, 0.01, 28.702], ["Si", 4.231, 3.325, 30.961], ["Si", 4.22, 0.662, 30.96], ["W", 1.94, 1.993, 30.963], ["Si", 1.161, 0.585, 15.558], ["Si", 5.663, 3.4, 15.556], ["W", 3.415, 1.99, 15.484], ["Si", 4.551, 2.644, 13.285], ["Si", 2.281, 1.334, 13.287], ["W", 4.567, 0.003, 13.278], ["Si", 1.126, 0.657, 11.019], ["Si", 5.708, 3.319, 11.02], ["W", 3.417, 1.988, 11.017]]}, "run_times": ["r²SCAN relaxation of a bulk crystal, in our DFT code (3 atoms): 17 s on 16 vCPUs (AMD EPYC).", "r²SCAN relaxation of a bulk crystal, in our DFT code (2 atoms): 7 s on 8 vCPUs (AMD EPYC).", "r²SCAN relaxation of the bulk crystals on their common plane lattice, in our DFT code (3 atoms): 46 s on 16 vCPUs (AMD EPYC).", "search for the stack's forms with the learned potentials PET-MAD-XS and PET-MAD, 4 runs (42 atoms): 133 to 366 s each on 16 vCPUs (AMD EPYC, Intel Xeon).", "r²SCAN relaxation of the stack, in our DFT code, 4 runs (42 atoms): 155 to 234 s each on 16 vCPUs (Intel Xeon, Intel Xeon 6975P-C).", "r²SCAN single point, in our DFT code, 3 runs (15 to 42 atoms): 144 to 510 s each on 16 vCPUs (Intel Xeon, Intel Xeon 6975P-C).", "r²SCAN relaxation of one of the parted halves, in our DFT code, 2 runs (15 to 27 atoms): 18 to 41 s each on 16 vCPUs (AMD EPYC).", "PBEsol relaxation of a bulk crystal, in our DFT code (3 atoms): 21 s on 16 vCPUs (AMD EPYC).", "PBEsol single point, in our DFT code, 3 runs (15 to 42 atoms): 74 to 273 s each on 16 vCPUs (Intel Xeon, Intel Xeon 6975P-C).", "RPBE relaxation of a bulk crystal, in our DFT code (3 atoms): 21 s on 16 vCPUs (AMD EPYC).", "RPBE single point, in our DFT code, 3 runs (15 to 42 atoms): 55 to 228 s each on 16 vCPUs (AMD EPYC, AMD EPYC 9755).", "r²SCAN transmission in our DFT code (72 atoms): 331 s on 16 vCPUs (AMD EPYC).", "PBEsol transmission in our DFT code (72 atoms): 538 s on 16 vCPUs (Intel Xeon 6975P-C).", "LAK transmission in our DFT code (72 atoms): 467 s on 16 vCPUs (AMD EPYC).", "PBEsol+SOC transmission in our DFT code (72 atoms): 764 s on 32 vCPUs (AMD EPYC).", "PBEsol+SOC transmission in our DFT code (72 atoms): 263 s on one H100."]}